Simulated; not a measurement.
{"formula": "Li4Ba2SrP4", "space_group": "Immm", "property": "Bader charges", "method": {"name": "r²SCAN, with Bader's analysis of the density", "program": "our DFT code", "known_error": "In our tests on over 100 crystals, our DFT code's and VASP's mean charges of an element differed by 0.01 e in the median, and by about 0.3 e at most, in perchlorates, where our DFT code's match a calculation with all the electrons."}, "notes": ["Sites are numbered by element in the order of the structure's list, and are given only where an element's atoms differ by 0.05 e or more.", "A Bader charge is not an oxidation state: in a salt it's usually smaller, and in an alloy it also counts how the atoms share the space.", "Our own script averages the atoms' charges, and gives any maximum of the density on a bond between two like atoms of a non-metal or metalloid to those atoms."], "values": {"mean_charges_e": {"Li": 0.86, "Ba": 1.21, "Sr": 1.44, "P": -1.83}, "charges_of_unlike_sites_e": {"P1": -1.42, "P2": -2.24}, "mean_basin_volumes_Å3": {"Li": 3.9, "Ba": 26.1, "Sr": 20.1, "P": 37.3}}, "structure": {"cell": {"a": 4.605, "b": 6.803, "c": 15.103}, "sites": [["Li", "8l", 0, 0.1956, 0.1741], ["Ba", "4i", 0, 0, 0.3669], ["Sr", "2b", 0, 0.5, 0.5], ["P", "4g", 0, 0.3327, 0], ["P", "4j", 0.5, 0, 0.2075]], "relaxed_in": "r²SCAN", "starting_structure": "a calculated one from the Open Quantum Materials Database"}, "ground_state": {"method": "r²SCAN", "program": "our DFT code", "energy_above_hull_meV_per_atom": 6, "magnetic_order": "none"}, "notes_on_the_results": {"notes": ["The remaining notes are on the crystal's structure and ground state.", "At its size, the gap in r²SCAN is typically 20 to 40% too narrow, by our tests, and can be under half the real one."]}, "run_times": {"this_property": ["Our DFT code, r²SCAN single point with Bader charges (11 atoms, 200 k-points): 24 s on 4 vCPUs (Intel Xeon)."]}}